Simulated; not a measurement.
{"film": "amorphous HfAl₂O₅", "guest": "La", "charge": "+3", "method": "Plane-wave PAW DFT in our DFT code, at Γ, in fixed periodic cells with one added atom of the guest. Many starts were proposed by a learned potential, and r²SCAN found every structure here, with a cutoff of 330 eV, coarse grids and a held total spin. Energies are single points at those structures, with a free spin and the program's search for lower electronic states, in r²SCAN, r²SCAN+rVV10 and PBEsol at 570 eV, and in HSE06 and DD-PBE0 at 510 eV. (The cutoffs are smooth, and the program's warnings quote their upper ends, 10% higher.) Another method may prefer another site, spin or path than r²SCAN's. DD-PBE0 is PBE0 with 1/ε∞ of exact exchange, here 0.3. A full shell with a wide gap was tested for a magnetic state only in r²SCAN. There is no spin–orbit coupling, and no thermal or zero-point term. A cell's highest filled and lowest empty Kohn–Sham levels are given where they lie at the guest, shifted for its images, which can put them outside the gap.", "cells": "The film is modelled by 6 periodic cells, with no surface, which were chosen from 8 for a low energy and a wide gap. First the learned potential PET-MAD-S 1.6 quenched them from the melt at a median rate of about 70 K/ps, with springs to keep hot anions from pairing. r²SCAN, in an earlier build of our DFT code, then aged each by keeping whichever of over 100 local disturbances lowered it, and r²SCAN+rVV10 relaxed it to zero stress. This record uses 2 of them.", "check_against_measurements": "This film and charge haven't been checked. In the method's main check, which it missed, singly charged ions' barriers in SiO₂ and As₂Se₃ were about a quarter too low. Six looser comparisons were from 56% too low to 31% too high, and four disputed or doubtful measurements were missed by factors of 2 to 9.", "known_errors": "Cells' barriers scatter by a median 21% of their mean. A missed chain leaves a barrier too high, and a missed site too low. Searched twice as hard from another seed, 11 barriers under 2.8 eV moved by a mean of 7% (37% at worst). Higher ones are usually too high: 11 moved by a mean of 12% (39% at worst), mostly downwards. The RPA, at r²SCAN's structures, differed from 113 full shells' barriers by a mean of 4%, and VASP's r²SCAN from 14 barriers by 1%. In cells four times as large, 9 barriers at charge +1 moved by a mean of 1.4%, and 3 other saddles weren't found again. Real films have rarer and deeper traps, and other defects, than a few small cells do.", "film_alone": {"atoms_in_a_cell": {"Al": 28, "Hf": 14, "O": 70}, "density_g_per_cm3": 5.83, "r²SCAN_permittivity_at_Γ_as_a_median_of_three_cells": {"static": 13.56, "optical": 3.38}, "gap_at_Γ_eV": {"r²SCAN": 4.77, "r²SCAN+rVV10": 4.72, "PBEsol": 4.12, "HSE06": 5.89, "DD-PBE0": 7.15}}, "definitions": "A cell's barrier is the highest top on the lowest chain of hops found that takes the guest from its lowest site to a site at least 10 Å away, and counts from the lowest site. The search, in r²SCAN, pulled the guest from the low sites in many directions, ran elastic bands between some of them, converged the saddles that mattered, and relaxed to both sides of each. The other methods were run only at the first site and r²SCAN's one or two highest tops, so they can miss their own highest. It's that atom's own barrier, with no field and no other defect. The charge is the whole cell's, and the barrier has no correction for its images. The film's strain energy is that of its atoms as they stand, with the guest taken away, over the untouched film. Its lasting change compares the last site with the first, each emptied and relaxed. Two of the film's atoms count as bonded up to 0.33 Å over their covalent radii's sum, unless both are Si, Ge, B or P and they share two or more N, O or C neighbours. A bond is listed as broken or made only if their distance also changes by over 0.5 Å, and a metal's contacts with metals, Si or Ge aren't listed.", "this_charge's_mean_energy_over_the_stablest_at_mid-gap_eV": {"r²SCAN": 0.0, "HSE06": 0.0}, "mean_barrier_eV": {"r²SCAN+rVV10": 6.68, "PBEsol": 6.02, "HSE06": 6.54, "DD-PBE0": 6.62}, "methods_spread_percent_of_r²SCAN's": 10, "methods_agree_on_the_cells'_order": true, "rates": {"about": "log₁₀ of the rate a second of such a move, from each method's mean barrier, with an assumed prefactor of 10¹³ a second, no field, and the film and the charge unchanged. An error of 0.2 eV is 1.5 powers of ten at 400 °C.", "100 °C": {"r²SCAN": -77.0, "r²SCAN+rVV10": -77.2, "PBEsol": -68.3, "HSE06": -75.3, "DD-PBE0": -76.4, "r²SCAN's_slowest_and_fastest_cells": [-83.3, -70.7]}, "400 °C": {"r²SCAN": -36.9, "r²SCAN+rVV10": -37.0, "PBEsol": -32.1, "HSE06": -36.0, "DD-PBE0": -36.6, "r²SCAN's_slowest_and_fastest_cells": [-40.4, -33.4]}}, "by_cell": {"cell 1": {"search": "4 paths that a learned potential proposed, 162 pulls and 7 bands met 95 sites and 31 converged saddles, in 8,533 force calls, of which the last 4,632 gained little or nothing.", "barrier_eV": {"r²SCAN+rVV10": 6.25, "PBEsol": 5.8, "HSE06": 6.08, "DD-PBE0": 6.09}, "r²SCAN": {"lowest_site": {"film's_bonds_changed": {"broken": {"Al–O": 12, "Hf–O": 4}, "made": {"Al–O": 8, "Hf–O": 3}}, "neighbours_Å": "O 2.36, O 2.38, O 2.43, O 2.45, O 2.48, O 2.54, O 3.11, O 3.14", "guest's_Bader_charge_e": 2.21, "cell's_moment_μB": 0, "film's_strain_energy_eV": 4.42, "atoms_within_3.6_Å_of_the_guest_xyz": "O 2.29 -0.04 0.57; O 0.21 -2.35 -0.31; O -2.28 0.11 -0.84; O 0.46 -0.74 2.30; O -1.59 0.93 1.66; O 1.29 1.39 -1.68; O -1.68 2.62 0.01; O 1.28 -1.17 -2.61; Al 2.89 1.09 -0.71; O -1.75 -1.93 1.92; Al -2.96 1.23 0.51; Al -0.02 -2.50 2.10; O -1.37 -1.63 -2.48; Al -1.60 -0.38 2.85; Al 0.19 -2.57 -2.10; Al -2.75 -1.53 -1.37; Al 1.18 0.50 -3.21; Hf 2.55 -0.94 2.29; Al -1.30 2.84 1.77; O 2.38 2.69 0.03"}, "highest_top": {"distance_from_the_lowest_site_Å": 3.3, "film's_bonds_changed_since_then": {"broken": {"Al–O": 5}, "made": {"Al–O": 8, "Hf–O": 1}}, "neighbours_Å": "O 2.10, O 2.31, O 2.33, O 2.35, O 3.00, O 3.05, O 3.05, O 3.18", "guest's_Bader_charge_e": 2.13, "cell's_moment_μB": 0, "film's_strain_energy_eV": 7.68, "atoms_within_3.6_Å_of_the_guest_xyz": "O -0.91 -1.03 -1.58; O 0.03 2.19 0.75; O 1.84 -0.11 1.42; O -2.18 0.82 0.28; Al 2.53 -1.36 0.41; O -1.22 1.92 -1.96; Al -1.66 2.09 1.45; O 1.43 0.69 -2.60; O -1.92 -1.25 2.01; Al 1.63 1.90 1.78; O -0.99 -3.00 0.38; O 1.63 -2.77 0.07; Hf -0.40 0.35 -3.23; Al -1.22 -2.73 -1.34; Al -2.77 1.07 -1.41; O 3.07 -0.78 -1.11; Al -3.19 -0.61 0.88; O -1.43 1.23 2.92; O 2.45 2.49 0.32"}, "hops": [{"top_eV": 0.61, "neighbours_at_the_top_Å": "O 2.38, O 2.43, O 2.43, O 2.44, O 2.54, O 2.54, O 2.56, O 2.83, O 3.21", "next_site_eV": 0.22, "neighbours_there_Å": "O 2.37, O 2.40, O 2.44, O 2.50, O 2.54, O 2.57, O 2.68, O 2.81, O 3.11", "guest_moves_Å": 0.7, "film's_largest_move_Å": 1.3}, {"neighbours_at_the_top_Å": "O 2.10, O 2.31, O 2.33, O 2.35, O 3.00, O 3.05, O 3.05, O 3.18", "next_site_eV": 3.0, "neighbours_there_Å": "O 2.31, O 2.35, O 2.37, O 2.38, O 2.46, O 2.87, O 2.90, O 3.05, O 3.20", "guest_moves_Å": 5.5, "film's_largest_move_Å": 1.3, "lesser_sites_passed": 1}, {"top_eV": 3.94, "neighbours_at_the_top_Å": "O 2.17, O 2.31, O 2.36, O 2.43, O 2.67, O 2.98, O 3.03, O 3.03, O 3.10, O 3.13", "next_site_eV": 2.67, "neighbours_there_Å": "O 2.20, O 2.35, O 2.44, O 2.49, O 2.51, O 2.69, O 2.69, O 2.70", "guest_moves_Å": 2.5, "film's_largest_move_Å": 1.5, "lesser_sites_passed": 5}, {"top_eV": 4.26, "neighbours_at_the_top_Å": "O 2.21, O 2.26, O 2.27, O 2.38, O 2.71, O 2.95, O 2.96, O 3.22", "next_site_eV": 1.24, "neighbours_there_Å": "O 2.16, O 2.43, O 2.49, O 2.51, O 2.54, O 2.54, O 3.04, O 3.13", "guest_moves_Å": 3.0, "film's_largest_move_Å": 1.5, "lesser_sites_passed": 6}, {"top_eV": 3.01, "neighbours_at_the_top_Å": "O 2.32, O 2.33, O 2.39, O 2.50, O 2.50, O 2.53, O 2.85, O 3.20", "next_site_eV": 1.97, "neighbours_there_Å": "O 2.25, O 2.27, O 2.33, O 2.56, O 2.64, O 2.69, O 3.12, O 3.20", "guest_moves_Å": 0.3, "film's_largest_move_Å": 3.2, "lesser_sites_passed": 2}, {"top_eV": 2.44, "neighbours_at_the_top_Å": "O 2.18, O 2.24, O 2.25, O 2.63, O 2.83, O 2.97, O 3.26", "next_site_eV": 2.17, "neighbours_there_Å": "O 2.17, O 2.25, O 2.36, O 2.38, O 2.64, O 2.65", "guest_moves_Å": 1.7, "film's_largest_move_Å": 0.6}], "film's_bonds_changed_at_the_end": {"broken": {"Al–O": 12, "Hf–O": 2}, "made": {"Al–O": 14, "Hf–O": 4}}, "lasting_change_in_the_film_eV": 0.89}}, "cell 2": {"search": "4 paths that a learned potential proposed, 275 pulls and 18 bands met 218 sites and 34 converged saddles, in 20,068 force calls, of which the last 1,605 gained little or nothing.", "barrier_eV": {"r²SCAN+rVV10": 7.12, "PBEsol": 6.24, "HSE06": 7.01, "DD-PBE0": 7.14}, "r²SCAN": {"lowest_site": {"film's_bonds_changed": {"broken": {"Al–O": 8, "Hf–O": 4}, "made": {"Al–O": 9, "Hf–O": 4}}, "neighbours_Å": "O 2.35, O 2.43, O 2.45, O 2.45, O 2.60, O 2.62, O 2.69, O 2.97", "guest's_Bader_charge_e": 2.19, "cell's_moment_μB": 0, "film's_strain_energy_eV": 4.93, "atoms_within_3.6_Å_of_the_guest_xyz": "O -2.19 0.47 0.72; O -1.48 0.45 -1.88; O -0.88 -2.08 -0.94; O -0.81 -1.55 1.72; O 1.68 -1.98 -0.16; O 2.25 0.28 -1.33; O 0.05 1.29 2.35; O 0.38 2.58 -1.43; Al -1.31 2.21 -1.90; Al 3.11 -0.92 -0.34; Hf -1.95 -0.03 2.68; O 2.12 2.57 0.69; O 0.56 -0.77 -3.27; Al 2.30 2.31 -1.19; Hf 0.46 -2.59 -2.27; Hf -2.35 -2.54 0.55; O -2.17 2.79 -0.51"}, "highest_top": {"distance_from_the_lowest_site_Å": 8.7, "film's_bonds_changed_since_then": {"broken": {"Al–O": 10, "Hf–O": 11}, "made": {"Al–O": 16, "Hf–O": 9}}, "neighbours_Å": "O 2.11, O 2.39, O 2.40, O 2.42, O 2.46, O 2.50, O 2.72, O 3.11", "guest's_Bader_charge_e": 2.06, "cell's_moment_μB": 0, "film's_strain_energy_eV": 9.39, "atoms_within_3.6_Å_of_the_guest_xyz": "O -1.77 -1.15 -0.06; O 0.16 2.25 0.79; O 1.91 0.05 1.46; O -1.70 1.32 -1.10; O 1.77 -0.12 -1.70; O -0.86 0.34 2.32; O 0.48 -2.67 -0.16; Al 2.77 0.25 -0.24; Al 0.68 1.25 2.44; Al -0.58 2.79 -0.85; Al -1.24 -2.60 -1.10; O -0.01 -2.00 -2.38; Al 1.71 -2.04 -1.65; Al -2.60 -0.10 -1.80; O 0.72 2.40 -1.98; Al -2.99 -0.54 1.04; O 2.89 -1.66 -0.14; O 2.68 2.06 0.01"}, "hops": [{"top_eV": 5.92, "neighbours_at_the_top_Å": "O 2.30, O 2.47, O 2.50, O 2.51, O 2.70, Al 2.74, O 2.88, O 2.89, O 3.12, O 3.20", "next_site_eV": 2.76, "neighbours_there_Å": "O 2.24, O 2.46, O 2.46, O 2.47, O 2.62, O 2.78, O 2.87, O 3.00, O 3.13", "guest_moves_Å": 4.8, "film's_largest_move_Å": 2.3, "lesser_sites_passed": 5}, {"top_eV": 4.5, "top_is": "the highest point of a pull or a band, as no saddle converged", "neighbours_at_the_top_Å": "O 2.20, O 2.31, O 2.53, O 2.58, O 2.60, O 2.96, O 3.06, O 3.29", "next_site_eV": 1.89, "neighbours_there_Å": "O 2.35, O 2.41, O 2.42, O 2.47, O 2.61, O 2.75, O 2.94, O 3.13", "guest_moves_Å": 0.1, "film's_largest_move_Å": 1.4}, {"top_eV": 3.37, "top_is": "the highest point of a pull or a band, as no saddle converged", "neighbours_at_the_top_Å": "O 2.18, O 2.33, O 2.52, O 2.53, O 2.86, O 2.91, O 3.06", "next_site_eV": 1.49, "neighbours_there_Å": "O 2.39, O 2.45, O 2.45, O 2.52, O 2.65, O 2.83, O 2.85, O 3.08, O 3.19", "guest_moves_Å": 0.2, "film's_largest_move_Å": 0.8, "lesser_sites_passed": 1}, {"top_eV": 4.11, "neighbours_at_the_top_Å": "O 2.22, O 2.22, O 2.40, O 2.54, O 2.61, O 2.67, O 3.13, O 3.13", "next_site_eV": 3.37, "neighbours_there_Å": "O 2.26, O 2.39, O 2.40, O 2.49, O 2.51, O 2.59, O 2.62, O 2.67, O 2.86", "guest_moves_Å": 4.5, "film's_largest_move_Å": 1.4, "lesser_sites_passed": 2}, {"neighbours_at_the_top_Å": "O 2.11, O 2.39, O 2.40, O 2.42, O 2.46, O 2.50, O 2.72, O 3.11", "next_site_eV": 5.49, "neighbours_there_Å": "O 2.21, O 2.22, O 2.38, O 2.42, O 2.47, O 2.49, O 3.04, O 3.29", "guest_moves_Å": 4.3, "film's_largest_move_Å": 1.5, "lesser_sites_passed": 2}, {"top_eV": 5.88, "neighbours_at_the_top_Å": "O 2.17, O 2.26, O 2.33, O 2.50, O 2.69, O 2.71, O 2.84, O 3.10", "next_site_eV": 5.23, "neighbours_there_Å": "O 2.19, O 2.28, O 2.35, O 2.55, O 2.62, O 2.72, O 2.81, O 2.87, O 3.09", "guest_moves_Å": 1.1, "film's_largest_move_Å": 1.5, "lesser_sites_passed": 1}], "film's_bonds_changed_at_the_end": {"broken": {"Al–O": 15, "Hf–O": 10}, "made": {"Al–O": 16, "Hf–O": 11}}, "lasting_change_in_the_film_eV": 2.31}}}, "doubts": ["Some of these results are doubtful; see the notes after them."], "notes_on_the_results": {"doubts": ["In cell 2 the guest leaves the film damaged, so a lower way probably exists, which may be a collective one.", "The search in cell 2 was still finding lower chains or sites near its end."]}, "run_times": ["further relaxations at one charge, in r²SCAN at the searches' cutoff, in our DFT code, 2 runs (113 atoms): 62 to 69 s each on one H100.", "a stretch of the search for hops, in r²SCAN at the searches' cutoff, in our DFT code, 5 runs (113 atoms): 369 to 1,176 s each on one H100.", "searches for saddles and their ends with a learned potential, and not DFT, 4 runs (113 atoms): 561 to 719 s each on one shared H100.", "saddles from proposed paths, in r²SCAN at the searches' cutoff, in our DFT code, 2 runs (113 atoms): 92 to 102 s each on one H100.", "single points in r²SCAN, with the search for lower states, in our DFT code, 8 runs (112 to 113 atoms): 134 to 516 s each on 8 vCPUs (AMD EPYC 9755).", "single points in r²SCAN, then r²SCAN+rVV10, then PBEsol, with the search for lower states, in our DFT code, 4 runs (113 atoms): 128 to 154 s each on 8 vCPUs (AMD EPYC 9755).", "single points in HSE06, then DD-PBE0, with the search for lower states, in our DFT code (113 atoms): 16 s on one H100.", "single points in HSE06, then DD-PBE0, with the search for lower states, in our DFT code, 3 runs (113 atoms): 320 to 359 s each on 16 vCPUs (AMD EPYC 9755, Intel Xeon 6975P-C).", "relaxations of the film with the guest taken out, in r²SCAN at the searches' cutoff, in our DFT code, 2 runs (112 atoms): 336 to 482 s each on 4 vCPUs (AMD EPYC 9755).", "bands that could complete a lower chain, in r²SCAN at the searches' cutoff, in our DFT code (113 atoms): 68 s on one H100."]}